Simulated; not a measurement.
{"material": "amorphous Ga₉₅In₅ oxide", "family": "amorphous oxide semiconductors", "design": {"base": "Ga", "second": "In", "second_percent": 5, "third": null, "third_percent": 0, "fourth": null, "fourth_percent": 0}, "nominal_atomic_percent": {"Ga": 38.0, "In": 2.0, "O": 60.0}, "method": "One cell of this glass, which learned potentials quenched from the melt and DFT then relaxed. One cell's values scatter about the glass's. Springs kept the hot anions from pairing. So fast a quench leaves more disorder than a real glass has, and the composition may really crystallise or unmix. VASP then calculated the cells in r²SCAN+rVV10 at one k-point, without spin. A cell counts as relaxed if no force is over 0.15 eV/Å. A learned potential proposes how the ions follow a strain or a field, and directions in which it slides are pinned. That can leave one cell's modulus a fifth too high. The moduli are Voigt's averages, an upper bound. Neighbours are counted within 1.32 times the cation's usual distance to its three nearest anions, and their means are over the cations. The mean bond length averages each kind of bond's median. The formation energy is from the elements' crystals and molecules, whose runs had their own cutoff and k-meshes, with no correction. The electrons' responses are plain r²SCAN's. The spectrum is of independent electrons on a finer mesh, with the empty bands raised by HSE06's shift. Tauc's line is fitted where α is 30,000 to 200,000 per cm, and no gap is given where it ends well below the cells' lowest transitions. The index is at 633 nm, from ε∞ in a finite field, with that spectrum's dispersion.", "check_against_measurements": {"summary": "Against measurements on dense films and bulk glasses of oxides and oxynitrides, this method's mean error, and its root-mean-square error in a change, were: density 1% low and 5% (45 cases); Young's modulus 18% low and 21% (29 cases); index 1% high and 3% (34 cases); dielectric constant κ 3% low and 37% (76 cases); Tauc gap 13% low and 23% (31 cases, and 1 with no value). Over amorphous materials of all sorts, they were 1% high and 2% for 50 bond lengths, and 1% high and 13% for 53 coordination numbers. No formation energy or thermal conductivity was compared.", "properties": {"density": {"bar": "met", "least_change_taken_as_resolved": "12%"}, "Young's modulus": {"bar": "missed, with an error in a change of 21% (23% among films), against a bar of 11% and 64% for predicting no change", "least_change_taken_as_resolved": "26%"}, "refractive index": {"bar": "missed, with an error in a change of 4.1% among films, against a bar of 3.5% and 19% for predicting no change", "least_change_taken_as_resolved": "7%"}, "dielectric constant κ": {"bar": "missed, with an error in a change of 37% (45% among films), against a bar of 15% and 90% for predicting no change", "least_change_taken_as_resolved": "57%"}, "mean bond length": {"bar": "missed, with an error in a change of 2.7% among films, against a bar of 2% and 22% for predicting no change", "least_change_taken_as_resolved": "4%"}, "mean coordination number": {"bar": "missed, with an error in a change of 13% (15% among films), against a bar of 10% and 69% for predicting no change", "least_change_taken_as_resolved": "17%"}}}, "atoms_in_the_cell": {"Ga": 38, "In": 2, "O": 60}, "density_g_per_cm3": 5.653, "youngs_modulus_gpa": 138.191, "mean_coordination": 4.75, "mean_bond_length_angstrom": 1.917, "formation_energy_ev_per_atom": -2.008, "static_dielectric_constant": 12.762, "refractive_index": 1.948, "bulk_modulus_gpa": 126.267, "shear_modulus_gpa": 52.441, "electronic_dielectric_constant": 3.675, "hse06_gap_between_levels_at_gamma_ev": 3.35, "failures": [], "structure_from_the_learned_potential": {"cubic_cell_side_angstrom": 10.423, "positions_angstrom": {"Ga": [[2.397, 3.717, 1.673], [7.888, 4.0, 2.518], [9.968, 1.925, 0.949], [4.233, 0.615, 6.47], [1.763, 7.581, 3.998], [10.17, 8.59, 8.479], [6.851, 7.49, 2.766], [2.26, 4.497, 4.707], [9.059, 10.072, 2.455], [7.079, 9.052, 7.639], [7.003, 10.026, 4.888], [10.27, 4.781, 0.137], [9.602, 7.09, 2.2], [3.647, 6.947, 1.885], [4.922, 5.106, 4.085], [1.664, 6.739, 7.016], [7.69, 4.335, 8.798], [1.126, 10.137, 6.008], [9.673, 5.027, 4.621], [0.443, 3.964, 7.58], [1.566, 1.352, 3.449], [9.89, 1.342, 7.995], [7.079, 5.971, 6.61], [2.265, 1.938, 9.415], [5.366, 2.14, 4.285], [5.507, 9.26, 0.448], [5.451, 4.91, 0.967], [2.88, 9.223, 8.688], [2.835, 5.043, 9.441], [9.231, 1.837, 4.943], [7.644, 0.98, 9.954], [7.943, 7.006, 9.937], [9.35, 7.921, 5.301], [5.498, 2.028, 1.255], [5.071, 6.787, 9.012], [4.23, 9.904, 3.273], [6.905, 1.996, 7.258], [4.536, 3.831, 7.327]], "In": [[4.526, 7.842, 5.919], [1.584, 9.497, 1.069]], "O": [[1.957, 7.625, 2.142], [6.689, 1.435, 5.41], [9.651, 3.953, 9.005], [3.068, 7.818, 7.449], [8.55, 6.187, 5.47], [7.987, 8.915, 6.033], [0.188, 6.278, 3.59], [3.903, 3.989, 5.496], [8.912, 3.445, 4.031], [10.299, 10.103, 7.364], [0.675, 1.266, 5.08], [1.648, 5.016, 0.531], [8.406, 8.554, 9.004], [0.579, 4.285, 5.746], [1.437, 5.388, 8.231], [3.876, 1.083, 4.746], [2.634, 0.204, 2.548], [5.726, 6.313, 5.215], [2.725, 0.232, 9.907], [5.407, 6.23, 2.41], [7.354, 0.355, 8.166], [5.492, 9.666, 6.418], [9.586, 1.045, 9.741], [1.093, 2.257, 7.945], [1.415, 2.442, 0.574], [5.4, 1.047, 2.767], [5.809, 0.625, 0.069], [4.985, 2.01, 7.369], [2.637, 10.363, 7.09], [3.244, 5.293, 3.134], [8.877, 2.263, 6.743], [6.514, 4.2, 7.129], [8.02, 5.864, 2.603], [6.072, 3.73, 3.723], [6.144, 7.394, 7.554], [10.046, 8.822, 1.495], [8.186, 0.939, 1.349], [4.659, 8.599, 9.351], [3.342, 8.613, 4.402], [8.564, 0.349, 4.109], [6.455, 5.681, 9.958], [3.362, 3.33, 8.93], [0.566, 8.819, 4.788], [4.187, 3.427, 1.183], [6.695, 3.492, 1.183], [0.154, 0.856, 2.326], [6.951, 8.105, 0.887], [7.184, 2.635, 9.092], [1.288, 8.515, 9.491], [0.003, 7.499, 6.984], [4.267, 8.769, 1.682], [2.281, 6.319, 5.331], [5.985, 8.978, 3.735], [1.817, 3.189, 3.353], [9.445, 3.657, 1.367], [9.486, 6.428, 0.398], [3.994, 6.093, 0.192], [8.219, 5.988, 8.23], [4.152, 5.513, 8.066], [8.535, 8.23, 3.407]]}}, "structure_relaxed_by_dft": {"cubic_cell_side_angstrom": 10.409, "positions_angstrom": {"Ga": [[2.392, 3.724, 1.677], [7.864, 3.988, 2.523], [9.955, 1.921, 0.97], [4.218, 0.617, 6.466], [1.759, 7.571, 3.987], [10.149, 8.575, 8.475], [6.848, 7.473, 2.773], [2.262, 4.486, 4.7], [9.044, 10.053, 2.466], [7.053, 9.048, 7.631], [6.984, 10.022, 4.89], [10.258, 4.763, 0.142], [9.599, 7.083, 2.18], [3.627, 6.928, 1.872], [4.927, 5.105, 4.053], [1.659, 6.723, 7.009], [7.661, 4.341, 8.801], [1.129, 10.114, 6.003], [9.667, 5.018, 4.593], [0.406, 3.953, 7.563], [1.59, 1.346, 3.464], [9.881, 1.337, 7.996], [7.08, 5.965, 6.592], [2.272, 1.936, 9.408], [5.339, 2.151, 4.286], [5.51, 9.24, 0.453], [5.443, 4.899, 0.959], [2.883, 9.214, 8.687], [2.823, 5.04, 9.421], [9.234, 1.84, 4.947], [7.638, 0.982, 9.947], [7.935, 6.997, 9.915], [9.336, 7.915, 5.294], [5.495, 2.022, 1.254], [5.053, 6.779, 8.988], [4.227, 9.886, 3.26], [6.899, 2.012, 7.252], [4.529, 3.821, 7.314]], "In": [[4.516, 7.821, 5.912], [1.569, 9.5, 1.07]], "O": [[1.941, 7.628, 2.127], [6.666, 1.448, 5.409], [9.616, 3.934, 9.005], [3.063, 7.808, 7.446], [8.55, 6.175, 5.456], [7.968, 8.898, 6.029], [0.208, 6.263, 3.567], [3.924, 3.961, 5.459], [8.9, 3.431, 4.028], [10.278, 10.086, 7.355], [0.683, 1.272, 5.093], [1.646, 5.029, 0.538], [8.379, 8.559, 9.0], [0.583, 4.279, 5.731], [1.415, 5.371, 8.224], [3.834, 1.088, 4.737], [2.647, 0.213, 2.523], [5.729, 6.308, 5.19], [2.731, 0.232, 9.914], [5.404, 6.213, 2.399], [7.366, 0.368, 8.145], [5.48, 9.653, 6.406], [9.582, 1.035, 9.748], [1.1, 2.26, 7.939], [1.408, 2.45, 0.575], [5.4, 1.037, 2.775], [5.802, 0.616, 0.066], [4.975, 2.001, 7.373], [2.628, 10.353, 7.103], [3.23, 5.292, 3.108], [8.878, 2.29, 6.745], [6.502, 4.192, 7.119], [8.017, 5.858, 2.611], [6.087, 3.727, 3.697], [6.132, 7.377, 7.536], [10.02, 8.815, 1.467], [8.165, 0.948, 1.371], [4.668, 8.598, 9.329], [3.332, 8.61, 4.402], [8.552, 0.354, 4.123], [6.449, 5.657, 9.928], [3.377, 3.33, 8.928], [0.559, 8.812, 4.767], [4.181, 3.418, 1.197], [6.695, 3.483, 1.161], [0.165, 0.843, 2.343], [6.947, 8.076, 0.888], [7.16, 2.63, 9.091], [1.286, 8.501, 9.487], [0.0, 7.491, 6.969], [4.261, 8.739, 1.677], [2.299, 6.307, 5.325], [5.975, 8.958, 3.731], [1.812, 3.186, 3.358], [9.439, 3.657, 1.393], [9.473, 6.411, 0.386], [3.99, 6.09, 0.174], [8.225, 5.989, 8.206], [4.131, 5.513, 8.021], [8.535, 8.226, 3.405]]}}, "run_times": ["melt and quench on the learned potential PET-MAD-S 1.6 (with VASP's single points, to correct its pressure), 6 runs (100 atoms): 2,442 to 5,435 s each on 16 vCPUs (AMD EPYC, Intel Xeon).", "r²SCAN+rVV10 relaxation in VASP, 6 runs (100 atoms): 579 to 6,853 s each on 16 vCPUs (AMD EPYC, Intel Xeon).", "r²SCAN response to a field in VASP, 4 runs (100 atoms): 1,282 to 3,383 s each on 16 vCPUs (AMD EPYC, Intel Xeon).", "r²SCAN+rVV10 force constants in VASP, 4 runs (100 atoms): 1,182 to 1,715 s each on 16 vCPUs (AMD EPYC, Intel Xeon).", "r²SCAN+rVV10 elastic constants in VASP, 6 runs (100 atoms): 1,715 to 4,396 s each on 16 vCPUs (AMD EPYC).", "HSE06 levels in VASP, 4 runs (100 atoms): 382 to 957 s each on 16 vCPUs (AMD EPYC).", "r²SCAN optical spectrum in VASP, 4 runs (100 atoms): 1,150 to 6,360 s each on 16 vCPUs (AMD EPYC, Intel Xeon)."]}